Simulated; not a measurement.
{"formula": "In2SeS2", "space_group": "P-3m1", "property": "point defect", "of": {"defect": "S vacancy"}, "method": {"name": "HSE06 supercell at one k-point, with the atoms held where r²SCAN+rVV10 left them after a search in PBEsol, and corrected for its size", "program": "VASP 6.6.1, with our DFT code for the band gap and the permittivities, and pydefect 0.10.1 for the correction", "known_error": "Seven anion vacancies' levels were 0.5 eV from measured ones on average."}, "notes": ["Charges from +2 to 0 were calculated, in a supercell of 50 atoms whose images lie 10.2 Å apart. There, at one mean-value k-point, away from Γ, VASP relaxed eight defect structures with PBEsol, and then, with r²SCAN+rVV10, the best at each charge that the defect held. A relaxation stops, often at its first step in the second functional, once it is predicted to gain under 4 meV more in the first or 8 meV in the second, and that gain is counted. One that runs out of steps may have up to 50 meV left. The size correction (after Kumagai and Oba) uses a static permittivity taken as 8 to over 200 by axis. In our DFT code's perturbation theory with r²SCAN a polar vibration is imaginary, at 56i cm⁻¹, so the crystal has no static permittivity of its own, and that vibration is taken as real and very soft.", "A shallow level's depth isn't the hybrid's own, since the model takes its mass and permittivity from the study in r²SCAN."], "caution": "Some of these results are doubtful; see the notes after them.", "values": {"host_band_gap_eV": 1.05, "stable_charges": [2, 1, 0], "further_charges_may_be_stable": true, "transition_levels": [{"charges": "+2/+1", "above_valence_band_eV": 1.05, "below_conduction_band_eV": 0.0, "kind": "shallow donor"}, {"charges": "+1/0", "above_valence_band_eV": 1.05, "below_conduction_band_eV": 0.0, "kind": "shallow donor"}]}, "structure": {"cell": {"a": 3.854, "c": 9.186}, "sites": [["In", "2d", "1/3", "2/3", 0.2049], ["Se", "1a", 0, 0, 0], ["S", "2d", "1/3", "2/3", 0.6649]], "relaxed_in": "r²SCAN+rVV10", "starting_structure": "a calculated one from the Alexandria database"}, "ground_state": {"method": "r²SCAN+rVV10", "program": "our DFT code", "energy_above_hull_meV_per_atom": 35, "magnetic_order": "none"}, "notes_on_the_results": {"notes": ["By its imaginary polar vibration the perfect crystal would distort at 0 K, and these numbers are for the undistorted form.", "VASP then ran HSE06 on two of the defect's structures and on the perfect cell, with the atoms held. Those are the states that were stable in r²SCAN or might become so, and the hybrid hasn't tested any other charge. The valence-band top is the perfect cell's highest level, moved by r²SCAN's step from its k-point to the true top, and the gap of 1.1 eV is HSE06's by our DFT code.", "As the Fermi level rises through the gap, the defect's charge goes from +2 to +1, then 0. (+2/+1) is shallow: no deeper state of its electron was found, and a hydrogen-like model with a calculated band mass of 0.26 free-electron masses binds it by under 0.01 eV. (+1/0) is shallow: no deeper state of its electron was found, and a hydrogen-like model with a calculated band mass of 0.26 free-electron masses binds it by under 0.01 eV. No negative state was found to be stable in the gap.", "Counting from the valence-band top, the study from r²SCAN+rVV10's energies, in the same gap, has (+2/+1) shallow, under 0.01 eV from the conduction-band bottom by a hydrogen-like model; (+1/0) shallow, under 0.01 eV from the conduction-band bottom by a hydrogen-like model.", "At a charge of +2, its 3 nearest In (at first 2.53 Å away) move about 0.35 Å outwards.", "In HSE06 some of the charge is in a band at a charge of +1, so that state is left out.", "No run was made at a negative charge, since the search stops where PBEsol shows no level of the defect's own for more electrons, so such a state isn't ruled out.", "These further numbers aren't settled. A state at a charge of +1 isn't counted, since some of the charge is in a band. If it is counted, then by HSE06's own states, at +2 and +1, (+2/+1) lies 1.07 eV inside the conduction band. The energy of so spread an electron depends on the cell. At its one k-point, the perfect crystal's lowest empty level lies 0.60 eV above the conduction-band bottom, and the electron gains up to 0.11 eV by exchange with itself.", "The remaining notes are on the crystal's structure and ground state.", "The crystal's relaxation moved far from the starting structure.", "The crystal's relaxation began in space group C2/m with 10 atoms in the primitive cell, and ended within 0.03 Å of the higher symmetry of space group P-3m1.", "At its size, the gap in r²SCAN+rVV10 is typically 20 to 40% too narrow, by our tests, and can be under half the real one."]}, "run_times": {"this_property": ["Our DFT code, r²SCAN single point, 2 runs (5 atoms): 6 s (72 k-points) and 8 s (400 k-points) on 4 vCPUs (AMD EPYC).", "Our DFT code, r²SCAN single point with band energies, 4 runs (5 atoms, 243 k-points): from 6 s (bands at 26 k-points) to 8 s (bands at 140 k-points) on 4 vCPUs (AMD EPYC), summing to 27 s.", "Our DFT code, HSE06 single point with band energies (5 atoms, 144 k-points, bands at 3 k-points): 40 s on 16 vCPUs (Intel Xeon).", "Our DFT code, r²SCAN single point with band energies (5 atoms, 243 k-points, bands at 4 k-points): 4 s on 4 vCPUs (AMD EPYC).", "Our DFT code, r²SCAN DFPT Γ-point phonons, permittivity and Born charges with their ground state (5 atoms, 243 k-points, 576-point k-mesh for the density and further k-points of its own for the field's response): 51 s on 16 vCPUs (Intel Xeon).", "pydefect, finite-size charge corrections, 8 runs: 3 to 6 s each on 4 vCPUs (AMD EPYC), summing to 38 s.", "Its runs, timed or not, include those on the perfect crystal, and the semilocal search for the defect's structures."]}}